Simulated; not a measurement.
{"fragment": "CC(O)CHC(O)O", "formula": "C4HO3", "face": "Rh(100)", "about": "Part of a network of reactions for the thermal atomic layer deposition of Rh on itself. The slab was cut from the crystal at rev-vdW-DF2's lattice (a = 3.811 Å), and is 7.6 Å thick, with its lowest 60% of atoms held. In rev-vdW-DF2 its surface energy is 14% above that of the lowest face that was tried, (111). In rev-vdW-DF2's tests of this slab with Cl, CO and an adatom, a finer k-mesh than the energies' moved an energy of adsorption by up to 0.01 eV (0.6%), a wider cell (where the site was the same) by 0.007 eV (0.4%), and more held layers by 0.02 eV (1.1%), where the percentages are of those energies' mean size.", "method": "Plane-wave PAW DFT. rev-vdW-DF2 made the structures and vibrations, from starts that learned potentials proposed, and r²SCAN+rVV10, optB88-vdW and RPBE are single points on those structures. optB88-vdW is close kin to rev-vdW-DF2, so their agreement shows little, and RPBE has no dispersion, so it binds large fragments too weakly. A star marks what is adsorbed. Each fragment is alone in its cell on a clean face, where a film that grows is crowded and rough. Energies are electronic, with no zero-point energy unless they say so. The slab is Rh80, with its lowest 48 atoms held, in a cell of 1.16 nm² by 25 Å, with a dipole correction. Its k-mesh is 2×2 shifted for structures and 3×3 for energies, which are extrapolated from a Gaussian smearing of 0.2 eV. Each energy had a search for lower electronic states. rev-vdW-DF2's also tested for a magnet, and the other methods have spin only where it found one. Free molecules and solids were relaxed in rev-vdW-DF2 too, in cells and meshes of their own, and each method has one cutoff for them and the slab. Atoms count as bonded within 1.22 times the sum of their covalent radii plus 0.1 Å, and hollows of different stacking aren't told apart. Wavenumbers are with the slab held still, so by the reduced mass the stretch of a bond to one of its atoms is too low, by up to about half where that atom is much the lighter.", "search": "The learned potential PET-MAD relaxed 112 starts, which were made by docking it at random sites. It then tried 96 changes to the lowest. Another learned potential relaxed 144 more starts. DFT relaxed 3 of the proposed structures.", "known_errors": ["Against 9 binding energies of H, O and small molecules on Ru, Rh and Ir, derived from measurements, the mean absolute error was 0.33 eV (29% of the mean size) in rev-vdW-DF2, 0.49 (43%) in r²SCAN+rVV10, 0.33 (29%) in optB88-vdW and 0.29 (25%) in RPBE. In rev-vdW-DF2, all of them were too strong. RPBE's error is mostly that of NH₃ and two alkanes, which it binds too weakly or not at all. In rev-vdW-DF2, 7 differences between them of over 0.2 eV (0.61 on average) were 25% off, and 100% had the right sign. So rev-vdW-DF2 missed our pass mark (0.2 eV and 25%, with differences under 50% off and 85% right in sign). Trends between faces are barely tested. No measured case had a halogen, a precursor or a large ligand, or was on Mo or a compound.", "A random 75 early fragments were searched again, about three times as hard and from another seed. In rev-vdW-DF2 that found a state over 0.1 eV lower (3% of a mean formation energy) in 6 of them, by at most 0.8 eV. The larger ones among them had had about 50 to 65 starts on PET-MAD, where later ones have 112."], "first_starts_that_became_something_else_on_PET-MAD": {"OC(O)CHCCO*": 5, "CC(O)CC(O)O* + H*": 4, "OC(O)CH(C)CO*": 1, "cyclo[C(O)CCH(C(O)2)]*": 1, "others": 1}, "formation_energy_eV": {"reaction": "4 CH4(g) + 3 H2O(g) → CC(O)CHC(O)O* + 10.5 H2(g)", "rev-vdW-DF2": 5.14, "r²SCAN+rVV10": 5.56, "optB88-vdW": 5.07, "RPBE": 7.27, "range": "2.20 eV, 38% of their mean size (0.49 eV without RPBE)", "signs": "agree"}, "in_rev-vdW-DF2": {"bonded": "C to 4 Rh; C to 1 Rh; O to 1 Rh; O to 2 Rh", "bonds_to_the_slab_Å": {"C1–Rh(s)": [2.03, 2.08, 2.09, 2.21], "C4–Rh(s)": [2.16], "O7–Rh(s)": [2.08], "O8–Rh(s)": [2.14, 2.16]}, "own_bonds_Å": {"C1–C2": 1.5, "C2–O3": 1.21, "C2–C4": 1.51, "C4–H5": 1.09, "C4–C6": 1.45, "C6–O7": 1.29, "C6–O8": 1.34}, "bader_charge_e": -1.22, "bader_charges_e": {"C1": -0.43, "C2": 1.03, "O3": -1.06, "C4": -0.1, "H5": 0.09, "C6": 1.31, "O7": -1.05, "O8": -1.01}, "work_function_eV": {"clean": 5.37, "with_it": 5.87}, "d_band_centre_of_the_bonded_atoms_when_clean_eV": -1.69, "largest_move_of_a_slab_atom_Å": 0.16, "wavenumbers_cm-1": "64 124 151 215 265 290 323 343 382 430 501 563 600 633 708 840 867 900 1057 1184 1198 1350 1668 3061", "poses_and_their_eV_above_it_on_the_structures_mesh": [["C to 4 Rh; C to 1 Rh; O to 1 Rh; O to 2 Rh", 0.0], ["C to 4 Rh; C to 2 Rh; O to 1 Rh (×2); C to 1 Rh; O to 2 Rh", 0.04], ["C to 4 Rh; C to 1 Rh; O to 1 Rh; O to 2 Rh", 0.34]], "structure_Å": "C1 0.00 0.00 0.98; C2 -0.39 0.34 2.39; O3 -0.27 -0.33 3.39; C4 -1.15 1.64 2.27; H5 -2.04 1.75 2.89; C6 -0.44 2.88 1.98; O7 -1.03 4.02 2.09; O8 0.86 2.85 1.65; Rh(s) 1.30 1.38 0.12; Rh(s) 1.29 -1.27 0.06; Rh(s) -1.46 1.44 0.14; Rh(s) -1.40 -1.24 0.05; Rh(s) -1.47 4.21 0.07; Rh(s) 1.34 4.19 0.05"}, "run_times": ["a search for a fragment's poses with the learned potential PET-MAD (88 atoms): 721 s on 16 vCPUs (AMD EPYC).", "relaxations with a learned potential, and not DFT (88 atoms): 23 s on one shared H100.", "rev-vdW-DF2 relaxation of a slab, 4 runs (80 to 88 atoms): 67 to 441 s each on 16 vCPUs (AMD EPYC, Intel Xeon).", "rev-vdW-DF2 single point on a slab, with a search for lower electronic states, 4 runs (80 to 88 atoms): 36 to 1,046 s each on 16 vCPUs (AMD EPYC, Intel Xeon).", "r²SCAN+rVV10 single point on a slab, with a search for lower electronic states, 2 runs (80 to 88 atoms): 157 to 622 s each on 16 vCPUs (AMD EPYC, Intel Xeon).", "optB88-vdW single point on a slab, with a search for lower electronic states, 2 runs (80 to 88 atoms): 129 to 169 s each on 16 vCPUs (Intel Xeon).", "RPBE single point on a slab, with a search for lower electronic states, 2 runs (80 to 88 atoms): 153 to 197 s each on 16 vCPUs (Intel Xeon).", "rev-vdW-DF2 force constants of an adsorbate by finite differences in the DFT code, 2 runs (88 atoms): 537 to 1,102 s each on 16 vCPUs (AMD EPYC, Intel Xeon)."]}